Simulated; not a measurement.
{"formula": "Mg5AgAu6", "space_group": "Immm", "property": "electric field gradients and quadrupole couplings", "method": {"name": "r²SCAN", "program": "dft", "known_error": "These runs use's own PAW data, which differ from the ground state's."}, "notes": ["The gradients are for atoms at rest. Vzz is the tensor's principal value of largest size. A coupling is the size of eQVzz/h, for the isotope's tabulated quadrupole moment Q (Stone, IAEA, INDC(NDS)-0833, 2021). A site's number counts its element's sites in the structure's order.", "Spin–orbit coupling is left out, which can move the gradients at and beside Au. In our tests it moved some heavy elements' by next to nothing, and Bi's in Bi₂Se₃ by over half."], "caution": "Some of these results are doubtful; see the notes after them.", "values": {"sites": {"Mg1": {"Vzz_1e21_V_per_m2": -0.52, "asymmetry": 0.02, "isotope": "25Mg", "quadrupole_coupling_size_MHz": 2.49, "highest_NQR_line_MHz": 0.746}, "Mg2": {"Vzz_1e21_V_per_m2": 0.23, "asymmetry": 0.21, "isotope": "25Mg", "quadrupole_coupling_size_MHz": 1.09, "highest_NQR_line_MHz": 0.325}, "Mg3": {"Vzz_1e21_V_per_m2": 0.04}, "Ag": {"Vzz_1e21_V_per_m2": -0.23, "asymmetry": 0.33}, "Au1": {"Vzz_1e21_V_per_m2": 7.37, "asymmetry": 0.27, "Vzz_axis": "along c", "isotope": "197Au", "quadrupole_coupling_size_MHz": 97.5, "highest_NQR_line_MHz": 49.3}, "Au2": {"Vzz_1e21_V_per_m2": -4.4, "asymmetry": 0.13, "Vzz_axis": "along its bonds to Ag and Mg", "isotope": "197Au", "quadrupole_coupling_size_MHz": 58.2, "highest_NQR_line_MHz": 29.2}}}, "structure": {"cell": {"a": 4.641, "b": 6.484, "c": 13.921}, "sites": [["Mg", "2a", 0, 0, 0], ["Mg", "4i", 0, 0, 0.3392], ["Mg", "4j", 0.5, 0, 0.1683], ["Ag", "2d", 0.5, 0, 0.5], ["Au", "4h", 0, 0.2632, 0.5], ["Au", "8l", 0, 0.244, 0.1712]], "relaxed_in": "r²SCAN", "starting_structure": "a calculated one from the Alexandria database"}, "ground_state": {"method": "r²SCAN", "program": "dft", "energy_above_hull_meV_per_atom": 3, "magnetic_order": "none"}, "notes_on_the_results": {"notes": ["At Au1, a coarser mesh of k-points changes the gradient by 6%.", "At Au2, a coarser mesh of k-points changes the gradient by 18%.", "By Löwdin's projections in the DFT code, Au1's d orbitals hold 9.83 electrons, and dxy + dx²−y² − (dxz + dyz)/2 − dz² is 0.00, with z along the axis of Vzz; Au2's d orbitals hold 9.83 electrons, and dxy + dx²−y² − (dxz + dyz)/2 − dz² is 0.00, with z along the axis of Vzz. These counts move charge from anions to cations, so they compare only between sites with like neighbours, and to about 0.03 electron. A positive imbalance makes Vzz more positive, but uneven p orbitals, which aren't counted, often outweigh it.", "The gradient at Au1 and Au2 is less sure than the known error says. Those of linear gold(I) were 11 to 38% too small, and those of square-planar gold(III) up to 1.9 mm/s off, most of all where the measured one is near zero.", "At Mg1, Mg2, Mg3 and Ag, a coarser mesh of k-points may change the gradient by up to a quarter, or by 0.04 × 10²¹ V/m² where it is small.", "At Mg3 the asymmetry comes out as 0.60, and 25Mg's coupling and highest NQR line as 0.172 and 0.049 MHz. Only Vzz is given as a value, and it shows only that the gradient is near zero, since in a metal so small a one may be mostly the k-mesh's noise."]}, "run_times": {"this_property": ["r²SCAN single point with electric field gradients (12 atoms, 960 k-points): 2.7 min on 4 vCPUs (Intel Xeon).", "r²SCAN single point with electric field gradients on a coarser k-mesh as a check (12 atoms, 480 k-points): 82 s on 4 vCPUs (Intel Xeon).", "r²SCAN single point (12 atoms, 432 k-points): 15 s on 16 vCPUs (AMD EPYC).", "Together these used 20 vCPU-minutes."]}}